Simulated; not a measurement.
{"formula": "Ti3Al2Sn", "space_group": "Cmmm", "property": "Mössbauer parameters", "of": {"nucleus": "119Sn"}, "method": {"name": "r²SCAN", "program": "dft", "known_error": "In our tests its isomer shifts missed 27 measured ones by 0.12 mm/s on average, and its splittings were typically a quarter off, and too large for tin(II)."}, "notes": ["The parameters are for atoms at rest. Velocities are for the γ ray of 23.87 keV. The splitting has the sign of eQVzz, for the excited level's tabulated quadrupole moment Q of −132 mb (Stone, IAEA, INDC(NDS)-0833, 2021).", "The hyperfine field rests on the calculated magnetic order, leaves out its orbital and dipolar parts, and isn't given as a value. At Sb in Pd₂MnSb it was 15% too large (Phys. Rev. C 13, OSTI 7362589).", "The isomer shift is against CaSnO₃ or SnO₂, from the density at the nucleus by a straight line that is fitted to the measured shifts of 27 sites. How well it ranks similar crystals hasn't been tested.", "Spin–orbit coupling is left out, which can move the gradients at and beside Sn. In our tests it moved some heavy elements' by next to nothing, and Bi's in Bi₂Se₃ by over half.", "The gradients are those of the magnetic state, whose order, uneven filling of the orbitals or slight distortion can give a site a gradient or an asymmetry that the structure's symmetry forbids."], "caution": "The crystal's structure or ground state is in some doubt; see the notes after the results.", "structure": {"cell": {"a": 4.052, "b": 12.19, "c": 4.137}, "sites": [["Ti", "2a", 0, 0, 0], ["Ti", "4i", 0, 0.3304, 0], ["Al", "4j", 0, 0.1732, 0.5], ["Sn", "2c", 0.5, 0, 0.5]], "relaxed_in": "r²SCAN", "starting_structure": "a calculated one from the Alexandria database"}, "values": {"sites": {"Sn": {"isomer_shift_mm_per_s": 1.54, "quadrupole_splitting_mm_per_s": 1.17, "Vzz_1e21_V_per_m2": -14.0, "asymmetry": 0.24, "Vzz_axis": "along c", "contact_hyperfine_field_T": null}}}, "ground_state": {"method": "r²SCAN", "program": "dft", "energy_above_hull_meV_per_atom": 38, "magnetic_order": "antiferromagnetic", "kind_of_order_is_decided_in_this_method": false}, "notes_on_the_results": {"notes": ["At Sn the calculation gives a contact hyperfine field of zero.", "By Löwdin's projections, Sn's valence shell holds 1.26 s and 3.09 p electrons, of which the p orbital along the axis of Vzz holds 1.18 electrons, and the two across it 0.96 each on average. These counts move charge from anions to cations, so they compare only between sites with like neighbours, and to about 0.03 electron. In our tests such counts followed large changes of a gradient, but not always those of about 10%. In a few test crystals an s electron was worth about +3.6 mm/s of shift, and a p electron −0.4.", "The remaining notes are on the crystal's structure and ground state.", "The magnetic order is undecided, since the lowest states are too close to rank with confidence. Only some starts reach its moments, and DFT often gives such a metal moments that the real one lacks, so this one's may not be real."]}, "run_times": {"this_property": ["r²SCAN single point with electric field gradients, 2 runs (12 atoms, spin-polarised): 30 s (432 k-points) and 33 s (1,080 k-points) on 16 vCPUs (AMD EPYC).", "r²SCAN single point (12 atoms, 432 k-points, spin-polarised): 35 s on 16 vCPUs (AMD EPYC).", "Together these used 26 vCPU-minutes."]}}